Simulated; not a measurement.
{"material": "amorphous Ta₅₅Ti₃₈Al₇ oxide", "family": "amorphous high-κ oxides", "design": {"base": "Ta", "second": "Al", "second_percent": 7, "third": "Ti", "third_percent": 38, "fourth": null, "fourth_percent": 0, "nitrogen": 0}, "nominal_atomic_percent": {"Al": 2.16, "O": 69.14, "Ta": 16.98, "Ti": 11.73}, "method": "One cell of this glass, which learned potentials quenched from the melt and DFT then relaxed. One cell's values scatter about the glass's. Springs kept the hot anions from pairing. So fast a quench leaves more disorder than a real glass has, and the composition may really crystallise or unmix. VASP then calculated the cells in r²SCAN+rVV10 at one k-point, without spin. A cell counts as relaxed if no force is over 0.15 eV/Å. A learned potential proposes how the ions follow a strain or a field, and directions in which it slides are pinned. That can leave one cell's modulus a fifth too high. The moduli are Voigt's averages, an upper bound. Neighbours are counted within 1.32 times the cation's usual distance to its three nearest anions, and their means are over the cations. The mean bond length averages each kind of bond's median. The formation energy is from the elements' crystals and molecules, whose runs had their own cutoff and k-meshes, with no correction. The electrons' responses are plain r²SCAN's. The spectrum is of independent electrons on a finer mesh, with the empty bands raised by HSE06's shift. Tauc's line is fitted where α is 30,000 to 200,000 per cm, and no gap is given where it ends well below the cells' lowest transitions. The index is at 633 nm, from ε∞ in a finite field, with that spectrum's dispersion.", "check_against_measurements": {"summary": "Against measurements on dense films and bulk glasses of oxides and oxynitrides, this method's mean error, and its root-mean-square error in a change, were: density 1% low and 5% (45 cases); Young's modulus 18% low and 21% (29 cases); index 1% high and 3% (34 cases); dielectric constant κ 3% low and 37% (76 cases); Tauc gap 13% low and 23% (31 cases, and 1 with no value). Over amorphous materials of all sorts, they were 1% high and 2% for 50 bond lengths, and 1% high and 13% for 53 coordination numbers. No formation energy or thermal conductivity was compared.", "properties": {"density": {"bar": "met", "least_change_taken_as_resolved": "12%"}, "Young's modulus": {"bar": "missed, with an error in a change of 21% (23% among films), against a bar of 11% and 64% for predicting no change", "least_change_taken_as_resolved": "26%"}, "refractive index": {"bar": "missed, with an error in a change of 4.1% among films, against a bar of 3.5% and 19% for predicting no change", "least_change_taken_as_resolved": "7%"}, "dielectric constant κ": {"bar": "missed, with an error in a change of 37% (45% among films), against a bar of 15% and 90% for predicting no change", "least_change_taken_as_resolved": "57%"}, "Tauc gap": {"bar": "missed, with an error in a change of 23%, against a bar of 9% and 39% for predicting no change", "least_change_taken_as_resolved": "26%"}, "mean bond length": {"bar": "missed, with an error in a change of 2.7% among films, against a bar of 2% and 22% for predicting no change", "least_change_taken_as_resolved": "4%"}, "mean coordination number": {"bar": "missed, with an error in a change of 13% (15% among films), against a bar of 10% and 69% for predicting no change", "least_change_taken_as_resolved": "17%"}}}, "atoms_in_the_cell": {"Al": 2, "O": 72, "Ta": 18, "Ti": 12}, "density_g_per_cm3": 6.499, "youngs_modulus_gpa": 108.773, "mean_coordination": 5.531, "mean_bond_length_angstrom": 1.944, "formation_energy_ev_per_atom": -3.106, "static_dielectric_constant": 24.374, "refractive_index": 2.234, "tauc_gap_ev": 4.142, "bulk_modulus_gpa": 68.864, "shear_modulus_gpa": 43.976, "electronic_dielectric_constant": 4.748, "hse06_gap_between_levels_at_gamma_ev": 4.003, "failures": [], "structure_from_the_learned_potential": {"cubic_cell_side_angstrom": 10.915, "positions_angstrom": {"Al": [[0.418, 6.209, 3.464], [1.656, 0.284, 2.083]], "O": [[7.031, 5.261, 7.621], [4.117, 1.64, 10.658], [10.766, 4.446, 7.627], [5.268, 0.073, 7.777], [8.263, 0.344, 4.117], [0.798, 5.509, 0.023], [2.659, 3.351, 9.086], [5.415, 4.283, 5.821], [1.027, 2.488, 6.575], [10.908, 9.9, 5.574], [6.402, 8.259, 3.31], [9.483, 2.811, 3.371], [1.281, 0.816, 9.807], [2.93, 9.257, 6.513], [6.128, 7.403, 6.177], [1.86, 5.488, 2.629], [10.33, 8.446, 10.6], [0.679, 10.356, 0.841], [1.431, 7.746, 1.399], [10.139, 5.196, 2.488], [8.702, 3.886, 5.831], [0.894, 3.162, 1.512], [8.311, 2.764, 8.051], [2.141, 4.976, 6.1], [3.448, 8.881, 3.959], [1.301, 9.578, 3.086], [4.094, 6.466, 7.27], [1.543, 7.15, 7.585], [5.424, 2.336, 2.402], [2.834, 0.912, 7.612], [6.26, 5.282, 1.383], [4.985, 8.576, 8.533], [7.559, 8.17, 8.14], [8.958, 6.38, 9.877], [8.058, 6.109, 4.074], [6.336, 6.842, 10.023], [8.472, 4.463, 0.792], [8.253, 7.559, 1.464], [1.977, 9.285, 9.263], [3.0, 6.859, 9.937], [9.954, 1.418, 5.664], [7.113, 3.787, 3.498], [2.221, 0.316, 5.035], [10.234, 9.448, 8.35], [0.186, 0.865, 3.089], [1.196, 7.326, 4.848], [2.81, 1.662, 2.289], [3.365, 4.373, 0.883], [3.89, 7.276, 1.563], [7.921, 10.574, 7.159], [4.418, 1.538, 5.146], [7.171, 9.296, 10.351], [10.581, 5.372, 4.888], [10.442, 1.595, 8.256], [4.902, 5.111, 9.18], [6.033, 0.01, 1.207], [5.312, 9.923, 5.395], [5.475, 2.77, 8.082], [8.109, 1.733, 1.373], [6.781, 2.238, 5.645], [3.257, 10.314, 1.453], [1.418, 3.13, 4.052], [10.253, 7.719, 3.063], [7.252, 0.684, 9.592], [6.151, 3.131, 10.747], [3.875, 3.968, 3.914], [8.564, 8.812, 4.99], [9.981, 3.012, 10.395], [9.538, 0.192, 10.381], [9.897, 6.961, 7.214], [4.126, 6.586, 4.49], [9.066, 10.066, 1.859]], "Ta": [[3.009, 7.997, 8.431], [1.649, 9.132, 4.997], [6.879, 3.497, 1.499], [4.589, 3.367, 9.583], [8.263, 7.755, 3.437], [9.037, 10.515, 5.677], [4.067, 0.112, 6.324], [0.493, 5.886, 6.593], [5.906, 6.632, 8.117], [6.675, 9.949, 8.579], [5.241, 8.133, 4.76], [2.582, 6.092, 0.733], [0.862, 1.611, 4.854], [7.605, 6.249, 0.289], [10.57, 4.282, 0.805], [1.593, 1.979, 8.424], [10.603, 8.863, 1.456], [5.498, 2.924, 4.365]], "Ti": [[9.332, 7.8, 8.665], [3.835, 5.316, 5.666], [9.082, 1.717, 9.538], [2.943, 8.673, 2.172], [9.873, 2.965, 6.982], [7.642, 10.727, 0.418], [2.523, 3.6, 2.556], [6.857, 3.445, 7.0], [8.987, 4.404, 4.096], [9.202, 1.121, 2.764], [4.442, 0.968, 1.295], [0.3, 10.116, 9.734]]}}, "structure_relaxed_by_dft": {"cubic_cell_side_angstrom": 10.878, "positions_angstrom": {"Al": [[0.434, 6.164, 3.457], [1.639, 0.265, 2.063]], "O": [[7.02, 5.248, 7.616], [4.098, 1.626, 10.614], [10.745, 4.397, 7.648], [5.239, 0.098, 7.761], [8.238, 0.334, 4.11], [0.818, 5.497, 10.849], [2.603, 3.381, 9.074], [5.428, 4.295, 5.781], [1.008, 2.478, 6.545], [10.874, 9.846, 5.574], [6.4, 8.238, 3.26], [9.488, 2.783, 3.378], [1.255, 0.836, 9.824], [2.944, 9.213, 6.494], [6.103, 7.424, 6.155], [1.872, 5.47, 2.593], [10.311, 8.385, 10.511], [0.652, 10.295, 0.83], [1.447, 7.72, 1.368], [10.116, 5.162, 2.464], [8.678, 3.866, 5.821], [0.912, 3.139, 1.464], [8.262, 2.74, 8.037], [2.156, 4.941, 6.093], [3.435, 8.865, 3.935], [1.293, 9.529, 3.072], [4.08, 6.466, 7.24], [1.53, 7.115, 7.566], [5.397, 2.33, 2.398], [2.773, 0.901, 7.614], [6.302, 5.293, 1.446], [4.965, 8.564, 8.514], [7.529, 8.139, 8.132], [8.955, 6.32, 9.835], [8.038, 6.082, 4.085], [6.325, 6.845, 10.016], [8.455, 4.421, 0.752], [8.337, 7.545, 1.444], [1.936, 9.286, 9.196], [3.005, 6.884, 9.901], [9.922, 1.408, 5.639], [7.115, 3.747, 3.494], [2.209, 0.296, 5.011], [10.148, 9.42, 8.289], [0.192, 0.844, 3.073], [1.206, 7.265, 4.84], [2.796, 1.639, 2.291], [3.381, 4.341, 0.83], [3.909, 7.245, 1.549], [7.865, 10.554, 7.157], [4.325, 1.62, 5.183], [7.125, 9.253, 10.343], [10.575, 5.301, 4.869], [10.376, 1.535, 8.223], [4.867, 5.137, 9.163], [5.997, 10.865, 1.257], [5.268, 9.955, 5.317], [5.401, 2.797, 8.069], [8.084, 1.73, 1.364], [6.737, 2.208, 5.654], [3.229, 10.274, 1.416], [1.414, 3.153, 4.021], [10.246, 7.67, 3.067], [7.198, 0.686, 9.597], [6.102, 3.165, 10.724], [3.875, 3.986, 3.868], [8.543, 8.781, 4.987], [9.996, 2.992, 10.314], [9.487, 0.167, 10.35], [9.843, 6.91, 7.149], [4.117, 6.589, 4.455], [9.037, 10.026, 1.865]], "Ta": [[2.999, 8.001, 8.375], [1.646, 9.088, 4.975], [6.874, 3.473, 1.503], [4.517, 3.398, 9.591], [8.255, 7.729, 3.435], [9.016, 10.478, 5.693], [4.031, 0.144, 6.319], [0.498, 5.834, 6.58], [5.897, 6.622, 8.104], [6.632, 9.911, 8.562], [5.229, 8.148, 4.719], [2.591, 6.073, 0.704], [0.869, 1.622, 4.819], [7.604, 6.233, 0.297], [10.546, 4.274, 0.764], [1.541, 1.993, 8.423], [10.544, 8.788, 1.426], [5.474, 2.918, 4.357]], "Ti": [[9.316, 7.749, 8.619], [3.843, 5.321, 5.644], [9.021, 1.703, 9.522], [2.954, 8.631, 2.146], [9.829, 2.937, 6.96], [7.596, 10.671, 0.437], [2.533, 3.585, 2.533], [6.805, 3.426, 7.008], [8.964, 4.378, 4.086], [9.175, 1.095, 2.756], [4.422, 0.955, 1.293], [0.277, 10.094, 9.69]]}}, "run_times": ["melt and quench on the learned potential PET-MAD-S 1.6 (with VASP's single points, to correct its pressure), 6 runs (97 to 104 atoms): 6,047 to 9,669 s each on 4 vCPUs (AMD EPYC).", "r²SCAN+rVV10 relaxation in VASP, 6 runs (97 to 104 atoms): 645 to 2,623 s each on 16 vCPUs (AMD EPYC, Intel Xeon).", "r²SCAN response to a field in VASP, 4 runs (97 to 104 atoms): 1,013 to 2,312 s each on 16 vCPUs (AMD EPYC, Intel Xeon).", "r²SCAN+rVV10 force constants in VASP, 4 runs (97 to 104 atoms): 468 to 2,257 s each on 16 vCPUs (AMD EPYC, Intel Xeon).", "r²SCAN+rVV10 elastic constants in VASP, 6 runs (97 to 104 atoms): 809 to 1,967 s each on 16 vCPUs (AMD EPYC, Intel Xeon).", "HSE06 levels in VASP, 4 runs (97 to 104 atoms): 293 to 406 s each on 16 vCPUs (AMD EPYC).", "r²SCAN optical spectrum in VASP, 4 runs (97 to 104 atoms): 531 to 1,377 s each on 16 vCPUs (AMD EPYC, Intel Xeon)."]}